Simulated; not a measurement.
{"formula": "Na2B12I12", "space_group": "P-1", "property": "relaxed structure and formation energy", "method": {"name": "r²SCAN+rVV10", "program": "our DFT code"}, "notes": ["The values with spin–orbit coupling rest on a further run, with no atom moved. All the others leave it out. In our tests on six compounds, our DFT code and VASP differed by 0.01 eV per atom on average in the coupling's effect on the formation energy.", "The hull is built from a list of measured and predicted phases of these elements, in the same method. Most of those were relaxed by a learned potential and then loosely by DFT, which in a few left the potential's cell as it was.", "A label such as Na1 counts that element's sites, in the structure's order.", "The gap in r²SCAN+rVV10 is typically 20 to 30% too narrow, by our tests.", "With spin–orbit coupling a gap in r²SCAN+rVV10 is usually too narrow, so it needn't be nearer the real one than the gap without."], "caution": "Some of these results are doubtful; see the notes after them.", "structure": {"cell": {"a": 10.026, "b": 10.197, "c": 17.322, "alpha": 72.75, "beta": 70.7, "gamma": 59.59}, "sites": [["Na", "2i", 0.1547, 0.2082, 0.06], ["Na", "2i", 0.378, 0.1985, 0.5897], ["B", "2i", -0.0109, 0.8885, 0.595], ["B", "2i", 0.0353, 0.045, 0.5759], ["B", "2i", 0.0664, 0.81, 0.5009], ["B", "2i", 0.1395, 0.062, 0.4709], ["B", "2i", 0.1597, 0.9172, 0.4244], ["B", "2i", 0.1739, 0.8761, 0.5302], ["B", "2i", 0.3144, 0.5179, 0.0366], ["B", "2i", 0.3574, 0.6701, 1.0313], ["B", "2i", 0.4266, 0.4972, 0.1046], ["B", "2i", 0.3692, 0.6187, 0.9382], ["B", "2i", 0.4829, 0.339, 0.0555], ["B", "2i", 0.4471, 0.4147, 0.9532], ["I", "2i", -0.0241, 0.7406, 0.7133], ["I", "2i", 0.0723, 0.5461, 0.084], ["I", "2i", 0.0785, 0.1061, 0.6726], ["I", "2i", 0.1477, 0.5693, 0.4983], ["I", "2i", 0.1668, 0.8832, 1.0734], ["I", "2i", 0.3317, 0.4942, 0.2363], ["I", "2i", 0.209, 0.7647, 0.8551], ["I", "2i", 0.3192, 0.1432, 0.4302], ["I", "2i", 0.3639, 0.8115, 0.3274], ["I", "2i", 0.4621, 0.1324, 0.1259], ["I", "2i", 0.3787, 0.3047, 0.8935], ["I", "2i", 0.3923, 0.7109, 0.5711]], "relaxed_in": "r²SCAN+rVV10", "before_relaxation": {"source": "a guess, made by putting other elements into another crystal's structure, and relaxing or resizing it with learned potentials", "space_group": "P-1", "cell": {"a": 10.12, "b": 10.125, "c": 18.18, "alpha": 73.91, "beta": 73.87, "gamma": 60.02}, "sites": [["Na", "2i", 0.1351, 0.139, 0.0916], ["Na", "2i", 0.3079, 0.3026, 0.5875], ["B", "2i", 0.0135, 0.8584, 0.5789], ["B", "2i", 0.0486, 0.0155, 0.5786], ["B", "2i", 0.0708, 0.8192, 0.4818], ["B", "2i", 0.1286, 0.0705, 0.4814], ["B", "2i", 0.1434, 0.9494, 0.4218], ["B", "2i", 0.18, 0.8719, 0.5191], ["B", "2i", 0.3083, 0.5521, 0.019], ["B", "2i", 0.379, 0.6916, 0.9821], ["B", "2i", 0.3954, 0.5881, 0.079], ["B", "2i", 0.4097, 0.5634, 0.9217], ["B", "2i", 0.4383, 0.394, 0.0782], ["B", "2i", 0.4474, 0.3797, 0.9809], ["I", "2i", 0.0341, 0.6741, 0.6786], ["I", "2i", 0.0622, 0.6138, 0.0477], ["I", "2i", 0.1123, 0.0383, 0.678], ["I", "2i", 0.1558, 0.5909, 0.4546], ["I", "2i", 0.223, 0.9377, 0.9545], ["I", "2i", 0.2596, 0.7043, 0.1784], ["I", "2i", 0.2909, 0.6446, 0.8231], ["I", "2i", 0.2991, 0.1556, 0.4538], ["I", "2i", 0.3304, 0.8837, 0.3229], ["I", "2i", 0.3596, 0.2561, 0.1767], ["I", "2i", 0.3852, 0.2241, 0.9524], ["I", "2i", 0.4072, 0.7012, 0.5478]]}}, "values": {"formation_energy_eV_per_atom": -0.405, "energy_above_hull_meV_per_atom": 0, "cohesive_energy_eV_per_atom": 4.07, "band_gap_eV": 2.06, "gap_is_direct": false, "least_direct_gap_eV": 2.15, "density_g_per_cm3": 3.96, "volume_Å3_per_atom": 27.37, "magnetic_order": "none", "formation_energy_with_spin_orbit_eV_per_atom": -0.395, "band_gap_with_spin_orbit_eV": 1.94, "least_direct_gap_with_spin_orbit_eV": 2.01, "dimensions_of_bonding": 3, "is_polar": false, "nearest_neighbours_Å": {"B–B": 1.78, "B–I": 2.16, "Na–I": 3.2}, "neighbours": {"Na1": "7 I at 3.20 to 3.81 Å", "Na2": "6 I at 3.21 to 3.49 Å", "B1, B2, B3, B4, B5, B6, B7, B8, B9, B10, B11 and B12": "5 B at 1.78 to 1.79 Å and 1 I at 2.16 to 2.18 Å", "I1 and I4": "1 B at 2.16 to 2.17 Å and 1 Na at 3.49 to 3.81 Å", "I2 and I8": "1 B at 2.18 Å and 2 Na at 3.24 to 3.46 Å", "I3, I5, I7, I9, I10, I11 and I12": "1 B at 2.17 to 2.18 Å and 1 Na at 3.20 to 3.35 Å", "I6": "1 B at 2.16 Å"}, "shortest_distances_of_other_pairs_Å": {"Na–B": 4.05}, "lowest_mixture_of_other_formulas": [{"formula": "B9I9", "space_group": "R32", "share_of_atoms": 0.769, "formation_energy_eV_per_atom": -0.054, "structure_is_by_analogy": true}, {"formula": "NaI", "space_group": "Fm-3m", "share_of_atoms": 0.154, "formation_energy_eV_per_atom": -1.472, "structure_is_from": "the Materials Project"}, {"formula": "B", "share_of_atoms": 0.077}], "energy_above_that_mixture_meV_per_atom": -138}, "notes_on_the_results": {"notes": ["DFT reaches this structure both by itself and after a learned potential has taken the relaxation's first steps. No distortion of lower symmetry was looked for, except any that an order of spins or orbitals brings, so the crystal may be unstable against one.", "The crystal's relaxation moved far from the starting structure.", "Through its 7 I, Na1 shares an edge with 1 Na. Through its 6 I, Na2 shares an edge with 1 Na. That count leaves out B.", "The crystal's strongest bonds, judged by their lengths, formed layers before its relaxation, and now form a three-dimensional network. A bond that joins them, Na–I, has shortened from 4.60 to 3.81 Å.", "The formation energy is relative to bcc Na, α-rhombohedral B and solid I₂.", "No moments survive from a start with parallel spins.", "The band gap is indirect, from the zone-boundary point k = (0.5, 0, 0.5) to Γ. The least direct gap lies at Γ. Here k is in the reciprocal axes of the conventional cell.", "Its band edges weren't searched for again with spin–orbit coupling, so its gap with that may be too wide."], "on_the_method": {"known_error": "On compounds with a large volume per atom in our tests, it missed measured formation enthalpies by 0.06 eV per atom and volumes by 1.7% on average. Its competing phases and elements may have used any of our builds. Put on one zero, their energies agreed within 0.13 meV per atom in nine of ten, but about one magnetic run in fifty ended in another state."}}, "run_times": {"relaxation_and_ground_state": ["The learned potential PET-MAD, first guess at the structure, which DFT may not use (52 atoms): 21 s on 4 vCPUs (AMD EPYC).", "Our DFT code, r²SCAN+rVV10 single point, 3 runs (52 atoms): from 22 s (4 k-points) to 48 s (12 k-points, spin-polarised) on 16 vCPUs (Intel Xeon), summing to 1.9 min.", "Our DFT code, r²SCAN+rVV10 relaxation, 5 runs (52 atoms): from 29 s (4 k-points, 2 steps) to 87 s (4 k-points, 13 steps) on 16 vCPUs (Intel Xeon), summing to 4.9 min.", "Our DFT code, r²SCAN+rVV10 single point with band energies, 2 runs (52 atoms, 12 k-points): 47 s (bands at 14 k-points) and 3.0 min (bands at 52 k-points) on 16 vCPUs (Intel Xeon).", "Our DFT code, r²SCAN+rVV10+SOC single point with band energies (52 atoms, 4 k-points, bands at 13 k-points): 1.8 min on 16 vCPUs (Intel Xeon).", "Together these used 3.3 vCPU-hours."]}}